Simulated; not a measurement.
{"formula": "Fe3CoPd12", "space_group": "P4/mmm", "property": "relaxed structure and formation energy", "method": {"name": "r²SCAN", "program": "dft", "known_error": "On magnetic metals in our tests, it missed measured formation enthalpies by 0.08 eV per atom and volumes by 2% on average. Its competing phases and elements may have used any of our builds. Put on one zero, their energies agreed within 0.13 meV per atom in nine of ten, but about one magnetic run in fifty ended in another state."}, "notes": ["A learned potential took the relaxation's first steps, and DFT finished it. No distortion of lower symmetry was looked for, except any that an order of spins or orbitals brings, so the crystal may be unstable against one.", "The hull is built from a list of measured and predicted phases of these elements, in the same method. Most of those were relaxed by a learned potential and then loosely by DFT, which in a few left the potential's cell as it was.", "In our tests the cohesive energies of 22 transition metals missed by 0.4 eV per atom on average, and a compound carries its elements' errors in proportion.", "The states at the Fermi level are averaged over about 0.1 eV.", "A label such as Fe1 counts that element's sites, in the structure's order.", "Our list of phases has no other structure of this formula, so none was compared.", "r²SCAN puts the magnetic metals Cr, Fe and Co too low in energy beside many of their compounds, so one that has been made can seem unstable, most of all where that element is among its competing phases. In our tests, the formation energies of CoSb, Co₂P, Zr₂Co, HfCo₂, FeGe, FeSi and Cr₃Si lay about 0.1 to 0.2 eV per atom above measured ones, but those of Pt's alloys with Cr or Fe (CrPt₃, FePt, FePt₃ and Fe₃Pt) lay about as far below.", "r²SCAN can give a metal moments that are too large, or that the real one lacks, and can choose the wrong order."], "structure": {"cell": {"a": 3.861, "c": 15.403}, "sites": [["Fe", "1a", 0, 0, 0], ["Fe", "2g", 0, 0, 0.2521], ["Co", "1b", 0, 0, 0.5], ["Pd", "1c", 0.5, 0.5, 0], ["Pd", "1d", 0.5, 0.5, 0.5], ["Pd", "2h", 0.5, 0.5, 0.2498], ["Pd", "4i", 0, 0.5, 0.125], ["Pd", "4i", 0, 0.5, 0.3741]], "relaxed_in": "r²SCAN", "before_relaxation": {"source": "a calculated one from the Alexandria database", "space_group": "P4/mmm", "cell": {"a": 3.896, "c": 15.467}, "sites": [["Fe", "1a", 0, 0, 0], ["Fe", "2g", 0, 0, 0.253], ["Co", "1b", 0, 0, 0.5], ["Pd", "1c", 0.5, 0.5, 0], ["Pd", "1d", 0.5, 0.5, 0.5], ["Pd", "2h", 0.5, 0.5, 0.2501], ["Pd", "4i", 0, 0.5, 0.1251], ["Pd", "4i", 0, 0.5, 0.3755]]}}, "values": {"formation_energy_eV_per_atom": -0.118, "energy_above_hull_meV_per_atom": 21, "cohesive_energy_eV_per_atom": 4.36, "band_gap_eV": 0.0, "states_at_fermi_level_per_eV_per_atom": 0.62, "unenhanced_sommerfeld_coefficient_mJ_per_K2_per_mol_of_atoms": 1.47, "density_g_per_cm3": 10.87, "volume_Å3_per_atom": 14.35, "magnetic_order": "ferromagnetic", "kind_of_order_is_decided_in_this_method": true, "net_moment_μB_per_formula_unit": 16.48, "dimensions_of_bonding": 3, "is_polar": false, "nearest_neighbours_Å": {"Fe–Pd": 2.69, "Pd–Pd": 2.72, "Co–Pd": 2.73}, "neighbours": {"Fe1 and Fe2": "12 Pd at 2.69 to 2.75 Å [cuboctahedron]", "Co": "12 Pd (4 at 2.73 and 8 at 2.74 Å) [cuboctahedron]", "Pd1, Pd3 and Pd4": "8 Pd at 2.72 to 2.73 Å and 4 Fe at 2.73 to 2.75 Å [cuboctahedron]", "Pd2": "4 Co at 2.73 Å and 8 Pd at 2.74 Å [cuboctahedron]", "Pd5": "2 Fe at 2.69 Å, 8 Pd (2 at 2.72, 4 at 2.73 and 2 at 2.74 Å) and 2 Co at 2.74 Å [cuboctahedron]"}, "shortest_distances_of_other_pairs_Å": {"Fe–Co": 3.82, "Fe–Fe": 3.86, "Co–Co": 3.86}, "lowest_mixture_of_other_formulas": [{"formula": "Fe2Pd7", "space_group": "Fmmm", "share_of_atoms": 0.562, "formation_energy_eV_per_atom": -0.157, "structure_is_by_analogy": true}, {"formula": "FePd5", "space_group": "Cmmm", "share_of_atoms": 0.375, "formation_energy_eV_per_atom": -0.135, "structure_is_from": "Alexandria"}, {"formula": "Co", "share_of_atoms": 0.062}], "energy_above_that_mixture_meV_per_atom": 21}, "notes_on_the_results": {"notes": ["The formation energy is relative to ferromagnetic bcc Fe, ferromagnetic fcc Co (lower in r²SCAN than its usual form) and fcc Pd (ferromagnetic in r²SCAN, unlike the real metal; the moments lower that metal by about 10 meV per Pd atom)."]}, "run_times": {"relaxation_and_ground_state": ["The learned potential PET-OMat, first guess at the structure, which DFT may not use (16 atoms): 7 s on 4 vCPUs (AMD EPYC).", "r²SCAN single point, 3 runs (16 atoms): from 22 s (243 k-points, light settings) to 60 s (200 k-points, spin-polarised, light settings) on 4 vCPUs (Intel Xeon), summing to 1.8 min.", "r²SCAN single point, 18 runs (spin-polarised): from 8 s (16 atoms, 243 k-points, light settings) to 4.1 min (64 atoms, 64 k-points, light settings) on 16 vCPUs, summing to 16 min.", "r²SCAN relaxation, 3 runs (16 atoms, spin-polarised, 5 steps): from 34 s to 42 s (both of those: 196 k-points) on 16 vCPUs, summing to 1.9 min.", "r²SCAN single point, 4 runs (16 atoms, 864 k-points, spin-polarised): 7.0 to 17 min each on 4 vCPUs (Intel Xeon), summing to 51 min.", "r²SCAN relaxation, 2 runs (16 atoms, 196 k-points, spin-polarised, 4 steps): 6.5 to 10 min each on 4 vCPUs (Intel Xeon).", "r²SCAN relaxation (16 atoms, 864 k-points, spin-polarised, 4 steps): 6.5 min on 16 vCPUs (Intel Xeon).", "r²SCAN single point with band energies (16 atoms, 864 k-points, bands at 111 k-points, spin-polarised): 8.7 min on 4 vCPUs (Intel Xeon).", "Together these used 12 vCPU-hours."]}}